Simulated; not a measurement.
{"formula": "Pd7Zn", "space_group": "Fm-3m", "property": "plasma frequency and Fermi velocity", "method": {"name": "r²SCAN", "program": "The DFT code and BoltzTraP2 26.3.1", "known_error": "In our tests on 28 metals, its plasma frequencies missed the measured ones by 13% in the median and were mostly too high, most of all in the magnets Fe and FeSn, at 1.7 and 2.6 times the measured."}, "notes": ["BoltzTraP2 interpolated the bands from 2600 irreducible k-points. The sums over the Fermi surface are at 300 K, without spin–orbit coupling. The plasma frequency is Drude's, unscreened. All electrons are taken to have one mean free path λ, which isn't calculated. Correlations that make electrons heavier are left out.", "These are the figures of the magnetic order that is given, and can change much with that order."], "caution": "The crystal's structure or ground state is in some doubt; see the notes after the results.", "values": {"plasma_frequency_eV": 5.97, "rms_fermi_velocity_1e5_m_per_s": 3.92, "resistivity_times_mean_free_path_1e-16_ohm_m2": 6.58, "spin_polarisation_of_current_percent": -8}, "structure": {"cell": {"a": 7.777}, "sites": [["Pd", "4a", 0, 0, 0], ["Pd", "24d", 0, 0.25, 0.25], ["Zn", "4b", 0.5, 0.5, 0.5]], "relaxed_in": "r²SCAN", "starting_structure": "a calculated one from the Open Quantum Materials Database"}, "ground_state": {"method": "r²SCAN", "program": "dft", "energy_above_hull_meV_per_atom": 8, "magnetic_order": "ferromagnetic", "kind_of_order_is_decided_in_this_method": false}, "notes_on_the_results": {"notes": ["The mean plasma frequency is 4.04 eV for the majority spin and 4.39 eV for the minority spin, which add in squares. In these sums the two spins have 0.44 and 0.87 states per eV and atom, with root-mean-square velocities of 4.56 and 3.54 × 10⁵ m/s. With one relaxation time, the current's spin polarisation is 8%, in favour of the minority spin.", "The remaining notes are on the crystal's structure and ground state.", "The magnetic order is undecided, since the lowest states are too close to rank with confidence. DFT often gives a metal weak moments that the real one lacks, so this one's may not be real."]}, "run_times": {"this_property": ["r²SCAN single point with band energies, 2 runs (8 atoms, 9×9×9 k-mesh, spin-polarised): 24 s (bands at 35 k-points) and 30 s (bands at 72 k-points) on 4 vCPUs (AMD EPYC).", "r²SCAN single point with band energies, 14 runs (8 atoms, 9×9×9 k-mesh, spin-polarised): from 14 s to 24 s (both of those: bands at 320 k-points) on 16 vCPUs (AMD EPYC), summing to 4.5 min.", "BoltzTraP2, band interpolation and Boltzmann transport, 6 runs (8 atoms, 30 bands): from 16 s (35 irreducible k-points) to 2.4 min (2,600 irreducible k-points) on 4 vCPUs, summing to 5.3 min.", "Together these used 96 vCPU-minutes."]}}